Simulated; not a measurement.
{"formula": "Ba3In2O5Te", "space_group": "P4/mmm", "property": "phonon spectrum", "method": {"name": "harmonic phonons by finite displacements in r²SCAN", "program": "Our DFT code for the forces and phonopy 4.13 for the interpolation, with our own scripts for the force constants and sums", "known_error": "In our tests of r²SCAN, 11 of 136 crystals with a measured structure had an imaginary mode, and in 7 crystals whose lowest mode was at 20i to 73i cm⁻¹, VASP's lay within 9 cm⁻¹ of it."}, "notes": ["The force constants are from frozen waves at 6 distinct wavevectors, on a superlattice that is at least 8 Å across. The softest waves were calculated again with more k-points.", "The zone's boundary is listed only where a wave doubles the cell.", "The dispersion's lines are in the reciprocal axes of the conventional cell, and run from Γ up to the wave that doubles the primitive cell. A point with * is interpolated, which is least sure for the lowest branches, and can make a real mode imaginary. On a superlattice under 10 Å across, a low mode with * can be off by half or more, as one was in our test of HfVGe. Without the LO–TO splitting, its longitudinal modes may be too low at ζ = 0, and any interpolated point is less sure.", "A negative frequency is an imaginary one.", "The values leave out spin–orbit coupling.", "The remaining notes are on the crystal's structure and ground state.", "The gap of an oxide of Zn, Cd, In or tetravalent Sn in r²SCAN is often half the real one.", "With spin–orbit coupling a gap in r²SCAN is usually too narrow, so it needn't be nearer the real one than the gap without."], "caution": "Some of these results are doubtful; see the notes after them.", "structure": {"cell": {"a": 4.266, "c": 11.963}, "sites": [["Ba", "1a", 0, 0, 0], ["Ba", "2g", 0, 0, 0.3347], ["In", "2h", 0.5, 0.5, 0.1727], ["O", "1c", 0.5, 0.5, 0], ["O", "4i", 0, 0.5, 0.1942], ["Te", "1d", 0.5, 0.5, 0.5]], "relaxed_in": "r²SCAN", "starting_structure": "a calculated one, made by putting other elements into a structure from the Materials Project or the Crystallography Open Database and relaxing it with the learned potential PET-OMat"}, "values": {"has_imaginary_modes": true, "most_imaginary_frequency_cm-1": -25, "most_imaginary_at": "M", "highest_frequency_cm-1": 721, "optical_frequencies_at_gamma_cm-1": [46, 46, 56, 59, 59, 85, 85, 107, 111, 118, 118, 127, 127, 135, 156, 156, 178, 187, 193, 240, 240, 242, 242, 262, 376, 525, 525, 525, 525, 699], "frequencies_at_zone_boundary_cm-1": {"M": [-25, -25, 49, 61, 61, 61, 93, 93, 102, 108, 108, 112, 122, 124, 125, 125, 129, 205, 214, 214, 228, 228, 229, 229, 270, 270, 313, 315, 363, 378, 563, 619, 696], "A": [-23, -23, 52, 61, 61, 67, 90, 90, 95, 114, 114, 116, 122, 122, 124, 125, 129, 201, 214, 214, 227, 227, 229, 229, 270, 270, 313, 315, 366, 375, 568, 614, 698], "Z": [28, 28, 37, 37, 42, 53, 53, 60, 92, 92, 112, 112, 114, 127, 129, 129, 134, 156, 156, 179, 186, 193, 240, 240, 242, 242, 345, 376, 525, 525, 525, 525, 721], "X": [47, 48, 53, 59, 80, 81, 84, 87, 88, 91, 114, 115, 123, 127, 132, 133, 175, 181, 205, 208, 213, 235, 254, 258, 261, 294, 318, 351, 512, 525, 526, 569, 696], "R": [48, 53, 57, 64, 76, 81, 84, 86, 88, 91, 115, 115, 117, 122, 132, 145, 175, 179, 206, 208, 217, 233, 249, 258, 261, 297, 315, 351, 517, 526, 526, 563, 698]}, "dispersion_cm-1": {"(ζ, 0, 0)": {"ζ = 0": [0, 0, 0, 46, 46, 56, 59, 59, 85, 85, 107, 111, 118, 118, 127, 127, 135, 156, 156, 178, 187, 193, 240, 240, 243, 243, 262, 376, 525, 525, 525, 525, 699], "ζ = 1/4*": [32, 47, 48, 57, 57, 77, 80, 81, 86, 91, 106, 115, 116, 122, 125, 129, 165, 173, 176, 186, 192, 235, 248, 251, 251, 284, 291, 343, 520, 525, 526, 546, 697], "ζ = 1/2": [47, 48, 53, 59, 80, 81, 84, 87, 88, 91, 114, 115, 123, 127, 132, 133, 175, 181, 205, 208, 213, 235, 254, 258, 261, 294, 318, 351, 512, 525, 526, 569, 696]}, "(ζ, ζ, 0)": {"ζ = 0": [0, 0, 0, 46, 46, 56, 59, 59, 85, 85, 107, 111, 118, 118, 127, 127, 135, 156, 156, 178, 187, 193, 240, 240, 243, 243, 262, 376, 525, 525, 525, 525, 699], "ζ = 1/4*": [19, 41, 59, 65, 73, 76, 77, 78, 81, 99, 110, 111, 111, 120, 139, 162, 166, 184, 186, 195, 207, 219, 228, 242, 258, 314, 322, 331, 455, 461, 554, 590, 697], "ζ = 1/2": [-25, -25, 49, 61, 61, 61, 93, 93, 102, 108, 108, 112, 122, 124, 125, 125, 129, 205, 214, 214, 228, 228, 229, 229, 270, 270, 313, 315, 363, 378, 563, 619, 696]}, "(0, 0, ζ)": {"ζ = 0": [0, 0, 0, 46, 46, 56, 59, 59, 85, 85, 107, 111, 118, 118, 127, 127, 135, 156, 156, 178, 187, 193, 240, 240, 243, 243, 262, 376, 525, 525, 525, 525, 699], "ζ = 1/4*": [17, 17, 28, 44, 44, 56, 56, 65, 88, 88, 107, 115, 115, 121, 128, 128, 135, 156, 156, 179, 185, 193, 240, 240, 242, 242, 302, 379, 525, 525, 525, 525, 710], "ζ = 1/2": [28, 28, 37, 37, 42, 53, 53, 60, 92, 92, 112, 112, 114, 127, 129, 129, 134, 156, 156, 179, 186, 193, 240, 240, 242, 242, 345, 376, 525, 525, 525, 525, 721]}}, "density_of_states": {"bin_width_cm-1": 40, "percent_of_modes": [3, 17, 19, 10, 11, 9, 8, 4, 4, 2, 1, 1, 2, 4, 2, 1, 0, 3], "percent_imaginary": 0.1}, "mean_frequency_cm-1": null, "zero_point_energy_meV_per_atom": null, "vibrational_entropy_J_per_K_mol_atoms": null, "isochoric_heat_capacity_J_per_K_mol_atoms": null}, "ground_state": {"method": "r²SCAN", "program": "our DFT code", "energy_above_hull_meV_per_atom": 0, "magnetic_order": "none"}, "notes_on_the_results": {"notes": ["With so small a gap the electrons are smeared by 0.15 eV, as a metal's are, which can put some of them across it.", "The band gap in r²SCAN is too small for Born charges, so the LO–TO splitting is left out near Γ, and the top of each band of modes may be too low. So may the highest frequency, and any gap between the bands may be too wide or not be real.", "There are imaginary modes at 2 of the 6 wavevectors that were calculated. The lowest calculated mode is 25i cm⁻¹ at M. It has 80% of its kinetic energy on O and 18% on Ba. O moves furthest. So the crystal would probably distort at 0 K, unless zero-point motion prevents it. Heat can make such a structure stable, which harmonic phonons can't show.", "The sums over the modes don't count as values, since they need every mode to be real. With every imaginary mode, which is 0.1% of all, taken as a real one of the same size, the sums over the zone give a mean frequency of 213 cm⁻¹, a zero-point energy of 39.7 meV per atom, and at 298 K an entropy of 33.1 and a heat capacity of 22.2 J/(K·mol of atoms). The lowest gap in the spectrum runs from 619 to 696 cm⁻¹."]}, "run_times": {"this_property": ["Our DFT code, r²SCAN single point (11 atoms, 288 k-points): 22 s on 4 vCPUs (AMD EPYC).", "Our DFT code, r²SCAN single point, 45 runs: from 12 s (11 atoms, 800 k-points) to 89 s (22 atoms, 400 k-points) on 16 vCPUs, summing to 25 min.", "phonopy, phonon spectrum and thermal properties from given force constants (11 atoms): 2 s on 4 vCPUs (Intel Xeon).", "phonopy, phonon density of states from given force constants (11 atoms): 2 s on 4 vCPUs (Intel Xeon).", "phonopy, phonon dispersion from given force constants (11 atoms): 2 s on 4 vCPUs (Intel Xeon).", "Together these used 6.8 vCPU-hours."]}}